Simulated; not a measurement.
{"formula": "MgPdPtAu", "space_group": "Pmmm", "property": "Bader charges", "method": {"name": "r²SCAN, with Bader's analysis of the density", "program": "our DFT code", "known_error": "In our tests on over 100 crystals, our DFT code's and VASP's mean charges of an element differed by 0.01 e in the median, and by about 0.3 e at most, in perchlorates, where our DFT code's match a calculation with all the electrons."}, "notes": ["A Bader charge is not an oxidation state: in a salt it's usually smaller, and in an alloy it also counts how the atoms share the space.", "Our own script averages the atoms' charges, and gives any maximum of the density on a bond between two like atoms of a non-metal or metalloid to those atoms.", "Electrons between the atoms, as in an electride, count as an atom's unless the density has a maximum there.", "The values leave out spin–orbit coupling."], "structure": {"cell": {"a": 3.912, "b": 4.006, "c": 4.028}, "sites": [["Mg", "1a", 0, 0, 0], ["Pd", "1f", 0.5, 0.5, 0], ["Pt", "1d", 0.5, 0, 0.5], ["Au", "1g", 0, 0.5, 0.5]], "relaxed_in": "r²SCAN", "starting_structure": "a calculated one from the Alexandria database"}, "values": {"mean_charges_e": {"Mg": 1.65, "Pd": -0.35, "Pt": -0.76, "Au": -0.54}, "mean_basin_volumes_Å3": {"Mg": 5.3, "Pd": 17.5, "Pt": 20.7, "Au": 19.7}}, "ground_state": {"method": "r²SCAN", "program": "our DFT code", "energy_above_hull_meV_per_atom": 29, "magnetic_order": "none"}, "run_times": {"this_property": ["Our DFT code, r²SCAN single point with Bader charges (4 atoms, 3,380 k-points): 31 s on 4 vCPUs (AMD EPYC)."]}}